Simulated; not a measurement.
{"formula": "Ir2VGa", "space_group": "P4/mmm", "property": "Mössbauer parameters", "of": {"nucleus": "193Ir"}, "method": {"name": "r²SCAN", "program": "dft", "known_error": "These runs use the DFT code's usual PAW data, as the ground state did."}, "notes": ["The hyperfine field rests on the calculated magnetic order, leaves out its orbital and dipolar parts, which can be as large, and isn't given as a value. It has hardly been tested at this nucleus, and may be several times off.", "Spin–orbit coupling is left out, which can move the gradients at and beside Ir. In our tests it moved some heavy elements' by next to nothing, and Bi's in Bi₂Se₃ by over half.", "The gradients are those of the magnetic state, whose order, uneven filling of the orbitals or slight distortion can give a site a gradient or an asymmetry that the structure's symmetry forbids.", "The remaining notes are on the crystal's structure and ground state.", "r²SCAN can give a metal moments that are too large, or that the real one lacks, and can choose the wrong order."], "caution": "The crystal's structure or ground state is in some doubt; see the notes after the results.", "values": {"sites": {"Ir": {"isomer_shift_mm_per_s": 0.4, "quadrupole_splitting_mm_per_s": 2.34, "Vzz_1e21_V_per_m2": 15.2, "asymmetry": 0.02, "Vzz_axis": "along c", "contact_hyperfine_field_T": null}}}, "structure": {"cell": {"a": 2.822, "c": 6.927}, "sites": [["Ir", "2g", 0, 0, 0.2513], ["V", "1c", 0.5, 0.5, 0], ["Ga", "1d", 0.5, 0.5, 0.5]], "relaxed_in": "r²SCAN", "starting_structure": "a calculated one from the Alexandria database"}, "ground_state": {"method": "r²SCAN", "program": "dft", "energy_above_hull_meV_per_atom": 7, "magnetic_order": "antiferromagnetic"}, "notes_on_the_results": {"notes": ["The parameters are for atoms at rest. Velocities are for the γ ray of 73 keV. The splitting has the sign of eQVzz, for the ground level's tabulated quadrupole moment Q of +751 mb (Stone, IAEA, INDC(NDS)-0833, 2021).", "At Ir the calculation gives a contact hyperfine field of size 11.2 T.", "By Löwdin's projections in the DFT code, Ir's d orbitals hold 8.04 electrons, and dxy + dx²−y² − (dxz + dyz)/2 − dz² is −0.08, with z along the axis of Vzz. These counts move charge from anions to cations, so they compare only between sites with like neighbours, and to about 0.03 electron. A positive imbalance makes Vzz more positive, but uneven p orbitals, which aren't counted, often outweigh it.", "The isomer shift is against Ir metal, from the density at the nucleus by a straight line that is fitted to the measured shifts of 7 sites. So few sites make the known error itself unsure, and five of them are complex ions, which we calculated in salts of our own choice.", "The remaining notes are on the crystal's structure and ground state.", "In its magnetic order, a distortion shifts atoms by up to 0.03 Å, which is averaged out in the structure that is given."]}, "run_times": {"this_property": ["r²SCAN single point with electric field gradients (16 atoms, 864 k-points, spin-polarised): 70 s on 16 vCPUs (Intel Xeon).", "r²SCAN single point with electric field gradients on a coarser k-mesh as a check (16 atoms, 400 k-points, spin-polarised): 1.8 min on 16 vCPUs (Intel Xeon).", "r²SCAN single point (16 atoms, 1,152 k-points, spin-polarised): 1.8 min on 16 vCPUs (AMD EPYC).", "Together these used 76 vCPU-minutes."]}}